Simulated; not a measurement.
{"series": "on amorphous Ta₂O₅ with 4.7 OH per nm²: TaCl₅ loses one Cl after another, the first as it arrives from the gas", "what_changes": "the number of ligands already lost", "about": "These values are gathered from the members' own records, and the series may have further members that aren't given here. A pair of members is compared in the methods that have both. The methods disagree on it if two put it in opposite orders, each by more than any stated margin, and it's otherwise too close to tell if one is within that margin. Signs are counted likewise. A percentage is null where the mean size is within the margin. Agreement between methods doesn't show that they're right.", "quantities": [{"quantity": "the barrier from the lowest earlier minimum on the surface to the saddle, in eV", "methods_and_checks": ["Plane-wave PAW DFT on slabs in the DFT code, with no zero-point terms. A learned potential proposed the structures, r²SCAN+rVV10 converged them, and any other method is a single point on those. This sort of step missed our check against measurements. Against 4 measured apparent activation energies, of silanes with silica's OH and of water with Al–CH₃, with zero-point terms added, r²SCAN+rVV10 was off by 0.27 eV on average (31% of their mean size), and too low in 2. On the same structures the error was 0.26 eV (30%) in HSE06-D3(BJ), 0.28 eV (33%) in rev-vdW-DF2, 0.48 eV (56%) in RPBE. Of 5 differences over 0.3 eV between those cases, r²SCAN+rVV10 had the right sign in 3, and was off by 0.45 eV (55%) on average. One reference was measured in supercritical CO₂, and one is our slope through two measured rates. No barrier of a metal precursor, or on a nitride, was checked. As a rough test of energies, one molecule's ligand exchanges in r²SCAN+rVV10 released this share of a whole cycle's measured heat, which includes the film's condensation: 72% for Al₂O₃. RPBE has no dispersion term, so can put a state that dispersion binds, as it does a large adsorbed molecule, far too high. The methods' agreement is therefore also counted without it."], "members": [{"member": "0", "note": "Its own record lists a doubt. It lies at whichever site of one amorphous patch its own search chose, so a difference from another member can be that of their sites.", "r²SCAN+rVV10": 0.58, "HSE06-D3(BJ)": 0.55, "rev-vdW-DF2": 0.48, "RPBE": 0.41, "ωB97M-V": 0.67}, {"member": "1", "note": "Its own record lists a doubt. Its step draws two distant sites together, and its energies may be far lower at a closer pair. It lies at whichever site of one amorphous patch its own search chose, so a difference from another member can be that of their sites.", "r²SCAN+rVV10": 0.68, "HSE06-D3(BJ)": 0.86, "rev-vdW-DF2": 0.66, "RPBE": 0.8, "ωB97M-V": 0.81}], "agreement": {"margin": 0.03, "all methods but RPBE": {"on_each_member's_sign": {"agree": 2, "disagree": 0}, "on_each_pair's_order": {"agree": 1, "disagree": 0}}, "all methods": {"on_each_member's_sign": {"agree": 2, "disagree": 0}, "on_each_pair's_order": {"agree": 1, "disagree": 0}}, "HSE06-D3(BJ) against r²SCAN+rVV10": {"on_each_member's_sign": {"agree": 2, "disagree": 0}, "on_each_pair's_order": {"agree": 1, "disagree": 0}, "mean_difference": 0.075, "mean_absolute_difference_as_percent_of_the_mean_size": 16.7, "mean_absolute_difference_in_changes_between_members_as_percent_of_their_mean_size": 210.0}, "rev-vdW-DF2 against r²SCAN+rVV10": {"on_each_member's_sign": {"agree": 2, "disagree": 0}, "on_each_pair's_order": {"agree": 1, "disagree": 0}, "mean_difference": -0.06, "mean_absolute_difference_as_percent_of_the_mean_size": 9.5, "mean_absolute_difference_in_changes_between_members_as_percent_of_their_mean_size": 80.0}, "ωB97M-V against r²SCAN+rVV10": {"on_each_member's_sign": {"agree": 2, "disagree": 0}, "on_each_pair's_order": {"agree": 1, "disagree": 0}, "mean_difference": 0.11, "mean_absolute_difference_as_percent_of_the_mean_size": 17.5, "mean_absolute_difference_in_changes_between_members_as_percent_of_their_mean_size": 40.0}, "RPBE against r²SCAN+rVV10": {"on_each_member's_sign": {"agree": 2, "disagree": 0}, "on_each_pair's_order": {"agree": 1, "disagree": 0}, "mean_difference": -0.025, "mean_absolute_difference_as_percent_of_the_mean_size": 23.0, "mean_absolute_difference_in_changes_between_members_as_percent_of_their_mean_size": 290.0}}}, {"quantity": "the largest rise on the whole way from the reactants to the products, any desorption included, in eV", "methods_and_checks": ["Plane-wave PAW DFT on slabs in the DFT code, with no zero-point terms. A learned potential proposed the structures, r²SCAN+rVV10 converged them, and any other method is a single point on those. This sort of step missed our check against measurements. Against 4 measured apparent activation energies, of silanes with silica's OH and of water with Al–CH₃, with zero-point terms added, r²SCAN+rVV10 was off by 0.27 eV on average (31% of their mean size), and too low in 2. On the same structures the error was 0.26 eV (30%) in HSE06-D3(BJ), 0.28 eV (33%) in rev-vdW-DF2, 0.48 eV (56%) in RPBE. Of 5 differences over 0.3 eV between those cases, r²SCAN+rVV10 had the right sign in 3, and was off by 0.45 eV (55%) on average. One reference was measured in supercritical CO₂, and one is our slope through two measured rates. No barrier of a metal precursor, or on a nitride, was checked. As a rough test of energies, one molecule's ligand exchanges in r²SCAN+rVV10 released this share of a whole cycle's measured heat, which includes the film's condensation: 72% for Al₂O₃. RPBE has no dispersion term, so can put a state that dispersion binds, as it does a large adsorbed molecule, far too high. The methods' agreement is therefore also counted without it."], "members": [{"member": "0", "note": "Its own record lists a doubt. It lies at whichever site of one amorphous patch its own search chose, so a difference from another member can be that of their sites.", "r²SCAN+rVV10": 1.08, "HSE06-D3(BJ)": 1.02, "rev-vdW-DF2": 0.91, "RPBE": 0.41, "ωB97M-V": 1.0}, {"member": "1", "note": "Its own record lists a doubt. Its step draws two distant sites together, and its energies may be far lower at a closer pair. It lies at whichever site of one amorphous patch its own search chose, so a difference from another member can be that of their sites.", "r²SCAN+rVV10": 0.68, "HSE06-D3(BJ)": 0.86, "rev-vdW-DF2": 0.66, "RPBE": 0.8, "ωB97M-V": 0.81}], "agreement": {"margin": 0.03, "all methods but RPBE": {"on_each_member's_sign": {"agree": 2, "disagree": 0}, "on_each_pair's_order": {"agree": 1, "disagree": 0}}, "all methods": {"on_each_member's_sign": {"agree": 2, "disagree": 0}, "on_each_pair's_order": {"agree": 0, "disagree": 1}}, "HSE06-D3(BJ) against r²SCAN+rVV10": {"on_each_member's_sign": {"agree": 2, "disagree": 0}, "on_each_pair's_order": {"agree": 1, "disagree": 0}, "mean_difference": 0.06, "mean_absolute_difference_as_percent_of_the_mean_size": 13.6, "mean_absolute_difference_in_changes_between_members_as_percent_of_their_mean_size": 60.0}, "rev-vdW-DF2 against r²SCAN+rVV10": {"on_each_member's_sign": {"agree": 2, "disagree": 0}, "on_each_pair's_order": {"agree": 1, "disagree": 0}, "mean_difference": -0.095, "mean_absolute_difference_as_percent_of_the_mean_size": 10.8, "mean_absolute_difference_in_changes_between_members_as_percent_of_their_mean_size": 37.5}, "ωB97M-V against r²SCAN+rVV10": {"on_each_member's_sign": {"agree": 2, "disagree": 0}, "on_each_pair's_order": {"agree": 1, "disagree": 0}, "mean_difference": 0.025, "mean_absolute_difference_as_percent_of_the_mean_size": 11.9, "mean_absolute_difference_in_changes_between_members_as_percent_of_their_mean_size": 52.5}, "RPBE against r²SCAN+rVV10": {"on_each_member's_sign": {"agree": 2, "disagree": 0}, "on_each_pair's_order": {"agree": 0, "disagree": 1}, "mean_difference": -0.275, "mean_absolute_difference_as_percent_of_the_mean_size": 44.9, "mean_absolute_difference_in_changes_between_members_as_percent_of_their_mean_size": 197.5}}}, {"quantity": "the reaction energy, in eV", "methods_and_checks": ["Plane-wave PAW DFT on slabs in the DFT code, with no zero-point terms. A learned potential proposed the structures, r²SCAN+rVV10 converged them, and any other method is a single point on those. This sort of step missed our check against measurements. Against 4 measured apparent activation energies, of silanes with silica's OH and of water with Al–CH₃, with zero-point terms added, r²SCAN+rVV10 was off by 0.27 eV on average (31% of their mean size), and too low in 2. On the same structures the error was 0.26 eV (30%) in HSE06-D3(BJ), 0.28 eV (33%) in rev-vdW-DF2, 0.48 eV (56%) in RPBE. Of 5 differences over 0.3 eV between those cases, r²SCAN+rVV10 had the right sign in 3, and was off by 0.45 eV (55%) on average. One reference was measured in supercritical CO₂, and one is our slope through two measured rates. No barrier of a metal precursor, or on a nitride, was checked. As a rough test of energies, one molecule's ligand exchanges in r²SCAN+rVV10 released this share of a whole cycle's measured heat, which includes the film's condensation: 72% for Al₂O₃. RPBE has no dispersion term, so can put a state that dispersion binds, as it does a large adsorbed molecule, far too high. The methods' agreement is therefore also counted without it."], "members": [{"member": "0", "note": "Its own record lists a doubt. It lies at whichever site of one amorphous patch its own search chose, so a difference from another member can be that of their sites.", "r²SCAN+rVV10": -1.46, "HSE06-D3(BJ)": -1.75, "rev-vdW-DF2": -1.35, "RPBE": -0.85, "ωB97M-V": -1.61}, {"member": "1", "note": "Its own record lists a doubt. Its step draws two distant sites together, and its energies may be far lower at a closer pair. It lies at whichever site of one amorphous patch its own search chose, so a difference from another member can be that of their sites.", "r²SCAN+rVV10": 0.47, "HSE06-D3(BJ)": 0.55, "rev-vdW-DF2": 0.49, "RPBE": 0.5, "ωB97M-V": 0.43}], "agreement": {"margin": 0.03, "all methods but RPBE": {"on_each_member's_sign": {"agree": 2, "disagree": 0}, "on_each_pair's_order": {"agree": 1, "disagree": 0}}, "all methods": {"on_each_member's_sign": {"agree": 2, "disagree": 0}, "on_each_pair's_order": {"agree": 1, "disagree": 0}}, "HSE06-D3(BJ) against r²SCAN+rVV10": {"on_each_member's_sign": {"agree": 2, "disagree": 0}, "on_each_pair's_order": {"agree": 1, "disagree": 0}, "mean_difference": -0.105, "mean_absolute_difference_as_percent_of_the_mean_size": 19.2, "mean_absolute_difference_in_changes_between_members_as_percent_of_their_mean_size": 19.2}, "rev-vdW-DF2 against r²SCAN+rVV10": {"on_each_member's_sign": {"agree": 2, "disagree": 0}, "on_each_pair's_order": {"agree": 1, "disagree": 0}, "mean_difference": 0.065, "mean_absolute_difference_as_percent_of_the_mean_size": 6.7, "mean_absolute_difference_in_changes_between_members_as_percent_of_their_mean_size": 4.7}, "ωB97M-V against r²SCAN+rVV10": {"on_each_member's_sign": {"agree": 2, "disagree": 0}, "on_each_pair's_order": {"agree": 1, "disagree": 0}, "mean_difference": -0.095, "mean_absolute_difference_as_percent_of_the_mean_size": 9.8, "mean_absolute_difference_in_changes_between_members_as_percent_of_their_mean_size": 5.7}, "RPBE against r²SCAN+rVV10": {"on_each_member's_sign": {"agree": 2, "disagree": 0}, "on_each_pair's_order": {"agree": 1, "disagree": 0}, "mean_difference": 0.32, "mean_absolute_difference_as_percent_of_the_mean_size": 33.2, "mean_absolute_difference_in_changes_between_members_as_percent_of_their_mean_size": 30.1}}}]}